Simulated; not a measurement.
{"formula": "Cu2ZnIn2S5", "space_group": "Cm", "property": "vacancy", "of": {"defect": "S vacancy", "site": ["S", "2a", 0.7001, 0, 0.98], "charge": 0}, "method": {"name": "r²SCAN supercell, relaxed in a fixed cell", "program": "dft", "known_error": "In 25 pure metals the vacancy's energy was 0.3 eV from the measured one on average and up to 1.1 eV off, and five vacancies other than O's in compounds with a gap were 0.2 to 1.1 eV too low; no alloy or metallic compound was checked, and of magnetic compounds only two oxides, whose O vacancies were 0.3 and 0.9 eV too high."}, "notes": ["It is in a supercell of 60 atoms that repeats every 11.0 Å.", "In the compound the chemical potential of S is at most its element's, and wherever it is lower, the vacancy costs less by as much.", "Only the neutral defect was calculated, though in a crystal with a gap a charged one may cost less.", "An element's sites are numbered in the order in which the structure lists them.", "The remaining notes are on the crystal's structure and ground state.", "r²SCAN puts Cu's and Ag's filled d levels too high, so such a compound's gap is typically 0.6 to 1.1 eV too narrow, and can close."], "structure": {"cell": {"a": 20.263, "b": 3.91, "c": 5.477, "beta": 105.68}, "sites": [["Cu", "2a", 0, 0, 0], ["Cu", "2a", 0.1998, 0, 0.2017], ["Zn", "2a", 0.4062, 0, 0.4154], ["In", "2a", 0.5965, 0, 0.6031], ["In", "2a", 0.8025, 0, 0.8183], ["S", "2a", 0.1005, 0, 0.3269], ["S", "2a", 0.3004, 0, 0.5311], ["S", "2a", 0.4963, 0, 0.7749], ["S", "2a", 0.7001, 0, 0.98], ["S", "2a", 0.9073, 0, 0.1755]], "relaxed_in": "r²SCAN", "starting_structure": "a calculated one from the Materials Project"}, "values": {"formation_energy_with_its_atom_put_in_its_element_eV": 2.16, "the_same_with_no_atom_moved_eV": 3.42, "element_as": "orthorhombic S₈ (space group Fddd)", "change_of_net_moment_muB": 0.0}, "ground_state": {"method": "r²SCAN", "program": "dft", "energy_above_hull_meV_per_atom": 12, "magnetic_order": "none"}, "notes_on_the_results": {"notes": ["Of the sites that DFT relaxed, the cheapest is S4.", "Relaxing moves the nearest atoms: 2 Cu by 0.55 Å outwards; 2 In by 0.38 to 0.59 Å inwards. The distances that shorten by 0.4 Å or more, to under 3.6 Å, are 1 In–In from 4.02 to 3.01 Å, 4 Cu–In from 3.95 to 3.55 Å and 2 Cu–Cu from 3.91 to 3.47 Å.", "The crystal's gap in r²SCAN is 0.32 eV, and the vacancy leaves no level deep in it, and no free electrons or holes. Its filled levels lie in the valence band or near it, so any electrons that it frees lie that low, which doesn't rule out a deep donor.", "A learned potential (PET-OMat) gave DFT its first guesses. It also pushed the atoms around this vacancy to look for other minima, and the lowest that it reached in that way led DFT to the same energy as another starting structure. From the undistorted crystal, DFT reached the same energy. Also relaxed: S1, 0.13 eV higher (its largest move is Cu's 0.53 Å and its shortest new contact is In–In at 3.01 Å); S2, 0.25 eV higher (its largest move is Cu's 0.53 Å and its shortest new contact is In–In at 2.98 Å); S3, 0.30 eV higher (its largest move is In's 0.65 Å and its shortest new contact is In–Zn at 2.75 Å); S5, 0.54 eV higher."]}, "run_times": {"this_property": ["The learned potential PET-OMat, relaxations of a supercell with a vacancy (59 atoms, 5 defect positions): 60 s on 16 vCPUs (AMD EPYC).", "r²SCAN relaxation in a fixed cell, 12 runs (8 k-points): from 61 s (59 atoms, 5 steps) to 4.5 min (59 atoms, 6 steps) on 4 vCPUs, summing to 30 min.", "r²SCAN relaxation in a fixed cell, 2 runs (59 atoms, 8 k-points): 71 s (6 steps) and 71 s (9 steps) on 16 vCPUs (Intel Xeon).", "r²SCAN single point, 30 runs (59 atoms): from 25 s (8 k-points) to 6.0 min (8 k-points, spin-polarised) on 4 vCPUs, summing to 50 min.", "r²SCAN single point, 3 runs (59 atoms, 8 k-points, spin-polarised): 18 to 65 s each on 16 vCPUs, summing to 2.4 min.", "r²SCAN single point, 2 runs (10 atoms): 10 s (48 k-points) and 39 s (288 k-points) on 4 vCPUs (Intel Xeon 6975P-C).", "Together these used 6.9 vCPU-hours.", "Its runs, timed or not, include those on the perfect crystal, but not any shared ones behind its element's energy."]}}